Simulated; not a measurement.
{"title": "an adsorbed WO taking F from the terrace, and leaving as WOF, on W(110) with 4 F on the cell's terrace", "sort": "a metal adatom's uptake of a ligand, and its desorption", "process": "chemical etching, by neutral molecules or atoms in a vacuum, with no ions, light or solvent", "equation": "*WO + *F → WOF(g)", "notation": "A star marks an atom or group that is bound to the metal, and (g) one molecule in the gas. The adatom is written with every ligand that touches it, whether or not that also touches the terrace.", "surface": "W(110), with one W adatom as *WO, and 4 further F on the terrace in each cell (3.5 per nm²). A learned potential relaxed 240 arrangements, and DFT 3 of the lowest that have just those ligands on the adatom, a further F near it and a whole terrace. The lowest that kept those ligands and the terrace in DFT is used, and another form may be lower.", "series": [{"series": "A metal's adatom takes a ligand from the terrace and desorbs (the element that it takes: F; the atoms of that element that it already has: 0; its other ligands, which are O atoms: 1; the atoms of that element on the cell's terrace: 4)", "what_changes": "the metal and its face", "here": "W on W(110)"}, {"series": "A metal's adatom takes a ligand from the terrace and desorbs (the metal and its face: W on W(110); the atoms of that element that it already has: 0; its other ligands, which are O atoms: 1; the atoms of that element on the cell's terrace: 4)", "what_changes": "the element that it takes", "here": "F"}, {"series": "A metal's adatom takes a ligand from the terrace and desorbs (the metal and its face: W on W(110); the element that it takes: F; its other ligands, which are O atoms: 1; the atoms of that element on the cell's terrace: 4)", "what_changes": "the atoms of that element that it already has", "here": 0}, {"series": "A metal's adatom takes a ligand from the terrace and desorbs (the metal and its face: W on W(110); the element that it takes: F; the atoms of that element that it already has: 0; the atoms of that element on the cell's terrace: 4)", "what_changes": "its other ligands, which are O atoms", "here": 1}, {"series": "A metal's adatom takes a ligand from the terrace and desorbs (the metal and its face: W on W(110); the element that it takes: F; the atoms of that element that it already has: 0; its other ligands, which are O atoms: 1)", "what_changes": "the atoms of that element on the cell's terrace", "here": 4}], "method": {"slab": "The slab was cut from the bulk crystal, with 4 atomic layers. The lowest 2 are held at the bulk's places. For this record DFT relaxed all but the 32 held atoms of the slab's 70 (W₆₅OF₄), in a periodic cell of 10.95 by 10.95 Å at 109° (1.13 nm²) that is 22.5 Å high.", "dft": "Plane-wave PAW DFT, with a cutoff of 570 eV (around which the plane waves fade out), a 3×3 mesh of k-points centred on Γ, Gaussian smearing of 0.2 eV and a dipole correction. Each gas is one molecule in a box, at the same cutoff. Structures were converged on r²SCAN+rVV10's own forces, to 0.03 eV/Å unless a doubt says otherwise, by our optimiser, in which a learned potential only chooses the next point. Each energy is then a single point with a search for lower electronic states, magnetic ones included. The values in rev-vdW-DF2 and RPBE are such single points on r²SCAN+rVV10's structures, and not those methods' own minima or saddles. RPBE has no dispersion term, so can put a state that dispersion binds, as it does a large adsorbed molecule, far too high.", "search": "Paths were searched with the potential PET-MAD (PET-MAD-S 1.6, learned from r²SCAN without spin), with D3(BJ) added. From 4 choices of reacting atoms it relaxed 396 poses with the bonds half made, tried to climb from 38 of them to saddles, and drove the bonds from 40 other starts, and found 44 paths, repeats included. The choices were of these sorts: with F pulled along the terrace; with F pulled off the terrace. 6 of the lowest paths were then tried in DFT. The record gives the lowest, preferring those without side reactions. Each saddle has a negative curvature in DFT, and was followed down on both sides. A lower path, or another reaction altogether, may exist. Beside those counts, a second search from 64 new starts, with another learned potential, offered DFT three further paths. The path leaves out a move of over 1 Å on the terrace. So a learned potential tried 219 hops, turns and uptakes, in search of a whole route, with any minima that the terrace's symmetry or an exchange of like atoms relates taken as one. DFT sized 1 route, by a few steps of relaxation at new minima, and across the proposed modes of new saddles.", "zero_point_terms": "They are harmonic, from the vibrations of 8 atoms at and around the reacting bonds, with all the others held.", "warnings": "The optimiser's points go through the program's interface for dynamics, which can warn of a trajectory's energy whenever the search jumps to an unrelated structure. A real change of electronic state at a given structure shows against its single point, and is then listed as a doubt."}, "known_errors": ["This sort of step hasn't been checked against measurements. In a related check of 14 measured bonds of H, O, Cl and I atoms to metals, r²SCAN+rVV10 overbound by a mean 12% (28% in the four with a halogen), where RPBE erred by 5%.", "In 25 such steps whose site and path were searched again, from other seeds and harder, the barrier moved by a mean 0.09 eV (16%). It fell by 0.1 to 0.2 eV in four, and rose by 0.1 to 0.5 eV in six. ", "Energies are electronic ones, extrapolated to no smearing, with no zero-point, thermal or entropy terms and no spin–orbit coupling. They hold for this slab and coverage, and the slab's size wasn't varied for this case.", "The adatom stands for one that a step edge, an ion or earlier etching has supplied, and the cost of making it isn't included. Real metals often etch through a thicker reacted layer, or as dimers and trimers, which weren't calculated."], "doubts": ["The leaving molecule has an open shell, for which semilocal DFT without spin–orbit coupling is less sure. That bears only on the energies to the gas."], "reacting_bonds": {"mechanism_searched": "The adatom binds one more F, which may also stay bound to the terrace. The path ends at the adsorbed WOF, if that has a minimum, and the desorption is then given only as an energy.", "bonds_to_form": ["W65–F68"], "bonds_free_to_break_or_stay": ["W60–F68"]}, "outcome": "One saddle was found on the path. The step's largest rise is from the path's end to the products apart. The barrier's saddle is that of the approach across the terrace, with the new bond's atoms still 3.1 Å apart. The barrier counts from before a move of 1.5 Å to the path's start, whose own saddle wasn't located. At the path's end the new ligand is on 1 terrace atom.", "values": [{"quantity": "barrier", "definition": "The energy of the saddle less that of the surface before the step. The path itself starts 0.34 eV above the latter, and no saddle between those two was converged.", "eV": {"r²SCAN+rVV10": 0.46, "rev-vdW-DF2": 0.38, "RPBE": 0.27}, "agreement": "The slab's 2 methods with dispersion span 0.08 eV, or 17% of r²SCAN+rVV10's value.", "zero_point_term_to_add_eV": {"r²SCAN+rVV10": -0.01}}, {"quantity": "reverse barrier", "definition": "The energy of the saddle less that of the path's end.", "eV": {"r²SCAN+rVV10": 1.27, "rev-vdW-DF2": 1.17, "RPBE": 1.18}, "agreement": "The slab's 2 methods with dispersion span 0.10 eV, or 8% of r²SCAN+rVV10's value.", "zero_point_term_to_add_eV": {"r²SCAN+rVV10": -0.02}}, {"quantity": "largest rise", "definition": "Each method's own largest rise from one state to a later one, between the reactants and the products, among the states that it calculated. In r²SCAN+rVV10 it's from the path's end to the products apart.", "eV": {"r²SCAN+rVV10": 6.46, "rev-vdW-DF2": 6.29, "RPBE": 5.06}, "agreement": "The slab's 2 methods with dispersion span 0.17 eV, or 3% of r²SCAN+rVV10's value.", "zero_point_term_to_add_eV": {"r²SCAN+rVV10": -0.05}}, {"quantity": "reaction energy", "definition": "The energy of the products apart less that of the surface before the step. It's negative where the step releases energy. The surface after is the lowest of 3 relaxed forms.", "eV": {"r²SCAN+rVV10": 5.64, "rev-vdW-DF2": 5.5, "RPBE": 4.14}, "agreement": "The slab's 2 methods with dispersion agree on the sign, and span 0.14 eV, or 2% of r²SCAN+rVV10's value. RPBE, without dispersion, has the same sign as r²SCAN+rVV10.", "zero_point_term_to_add_eV": {"r²SCAN+rVV10": -0.05}}, {"quantity": "reaction energy before anything leaves", "definition": "The energy of the path's end less that of the surface before the step. The path's end may not be the adsorbed product's lowest form.", "eV": {"r²SCAN+rVV10": -0.81, "rev-vdW-DF2": -0.78, "RPBE": -0.91}, "agreement": "The slab's 2 methods with dispersion agree on the sign, and span 0.03 eV, or 4% of r²SCAN+rVV10's value. RPBE, without dispersion, has the same sign as r²SCAN+rVV10.", "zero_point_term_to_add_eV": {"r²SCAN+rVV10": 0.0}}, {"quantity": "desorption energy of what leaves", "definition": "The energy of the products apart less that of the path's end. It includes the surface's relaxation afterwards, and no barrier to it was searched for. The path's end may not be the adsorbed product's lowest form.", "eV": {"r²SCAN+rVV10": 6.46, "rev-vdW-DF2": 6.29, "RPBE": 5.06}, "agreement": "The slab's 2 methods with dispersion agree on the sign, and span 0.17 eV, or 3% of r²SCAN+rVV10's value. RPBE, without dispersion, has the same sign as r²SCAN+rVV10.", "zero_point_term_to_add_eV": {"r²SCAN+rVV10": -0.05}}, {"quantity": "reaction energy to the lowest adsorbed product found", "definition": "The energy of the lowest adsorbed product found, less that of the surface before the step. It came from a later check, which compared the minima that DFT had already met with any new ones that a learned potential proposed and DFT relaxed. No path to it is given. In it the adatom is on 4 terrace atoms, and has O at 1.84 Å (on 1 terrace atom) and F at 1.87 Å (clear of the terrace).", "eV": {"r²SCAN+rVV10": -1.03, "rev-vdW-DF2": -0.96, "RPBE": -1.23}, "agreement": "The slab's 2 methods with dispersion agree on the sign, and span 0.07 eV, or 7% of r²SCAN+rVV10's value. RPBE, without dispersion, has the same sign as r²SCAN+rVV10."}, {"quantity": "desorption energy from the lowest adsorbed product found", "definition": "The energy of the products apart less that of this adsorbed product. No barrier to it was searched for.", "eV": {"r²SCAN+rVV10": 6.68, "rev-vdW-DF2": 6.46, "RPBE": 5.37}, "agreement": "The slab's 2 methods with dispersion agree on the sign, and span 0.22 eV, or 3% of r²SCAN+rVV10's value. RPBE, without dispersion, has the same sign as r²SCAN+rVV10."}], "rate_constants": {"about": "log₁₀ of rates in s⁻¹ over one saddle at one site, by harmonic transition-state theory. Each takes its method's energies, and r²SCAN+rVV10's quantum vibrations of the atoms that the zero-point terms cover, with those under 50 cm⁻¹ raised to that. The spread is that of the methods with dispersion. It isn't the whole error, since tunnelling, other paths, anharmonic motion and the other atoms' entropy are left out. None is given where a barrier is too low for the theory, or from a molecule that the method binds by under 3kT. They haven't been checked against measurements, and aren't rates of growth or etching.", "tables": [{"of": "From the surface before the step over the saddle. The products lie above this saddle, so the whole step can be far slower.", "rates": [{"celsius": 25, "log10_per_second": {"r²SCAN+rVV10": 5.1, "rev-vdW-DF2": 6.4, "RPBE": 8.4}, "spread_in_decades": 1.3}, {"celsius": 250, "log10_per_second": {"r²SCAN+rVV10": 8.5, "rev-vdW-DF2": 9.2, "RPBE": 10.3}, "spread_in_decades": 0.7}, {"celsius": 600, "log10_per_second": {"r²SCAN+rVV10": 10.2, "rev-vdW-DF2": 10.7, "RPBE": 11.3}, "spread_in_decades": 0.5}]}, {"of": "Backwards from the path's end over the saddle.", "rates": [{"celsius": 25, "log10_per_second": {"r²SCAN+rVV10": -8.8, "rev-vdW-DF2": -7.0, "RPBE": -7.3}, "spread_in_decades": 1.8}, {"celsius": 250, "log10_per_second": {"r²SCAN+rVV10": 0.4, "rev-vdW-DF2": 1.5, "RPBE": 1.3}, "spread_in_decades": 1.1}, {"celsius": 600, "log10_per_second": {"r²SCAN+rVV10": 5.4, "rev-vdW-DF2": 6.0, "RPBE": 5.9}, "spread_in_decades": 0.6}]}]}, "notes": ["In the surface after the step the other adsorbed F atoms are in the lowest arrangement that was relaxed for this record, so the energies to the gas include their rearranging."], "states": {"about": "All of these are r²SCAN+rVV10's, unless a key names another method. An atom's number is its place in the cell, and a bonded neighbour is any atom within about 1.3 times the sum of the covalent radii, which at a saddle can be a mere contact. Energies count from the surface before the step, with any arriving gas far away. An imaginary wavenumber is from DFT's curvature along a direction that the optimiser's model gave, so its size is a lower limit. Atoms' moments are Hirshfeld's. Where a molecule has no bound empty level, its LUMO is a state of its box. A d band's centre is taken from 10 eV below the Fermi level to 5 eV above. The dipole is the whole cell's, and is positive where its positive end is on top.", "in_order": [{"state": "the surface before the step", "is": "a minimum", "energy_eV": 0.0, "lengths_Å": {"W65–F68": 4.32, "W60–F68": 2.11}, "bonded_neighbours_Å": {"W60": "F68 2.11, 10 W at 2.65 to 3.37", "W65": "O66 1.83, W52 2.51, W53 2.53, W49 2.78, W56 2.97", "F68": "W60 2.11, W57 2.12"}, "bader_charges_e": {"W60": 0.23, "W65": 0.46, "F68": -0.73}, "work_function_eV": 4.7, "d_band_centres_from_the_fermi_level_eV": {"W60": -0.34, "W65": -0.43}, "dipole_e_Å": 0.24}, {"state": "the path's start", "is": "a minimum", "energy_eV": 0.34, "lengths_Å": {"W65–F68": 3.59, "W60–F68": 2.09}, "other_bonds_since_the_reactants": "W56–F68 formed, and W57–F68 parted"}, {"state": "the saddle", "is": "a saddle", "energy_eV": 0.46, "lengths_Å": {"W65–F68": 3.15, "W60–F68": 2.56}, "angles_deg": {"W60–F68–W65": 129}, "imaginary_wavenumber_per_cm": 174, "bonded_neighbours_Å": {"W60": "10 W at 2.63 to 3.25", "W65": "O66 1.83, W53 2.53, W52 2.53, W49 2.78, W56 2.95", "F68": "W56 2.03"}, "bader_charges_e": {"W60": 0.1, "W65": 0.52, "F68": -0.74}, "work_function_eV": 4.72, "dipole_e_Å": 0.22, "other_bonds_since_the_reactants": "W56–F68 formed, and W57–F68 parted"}, {"state": "the path's end", "is": "a minimum", "energy_eV": -0.81, "lengths_Å": {"W65–F68": 1.96, "W60–F68": 3.93}, "bonded_neighbours_Å": {"W60": "10 W at 2.61 to 3.21", "W65": "O66 1.87, F68 1.96, W52 2.53, W53 2.54, W49 2.79, W56 2.90", "F68": "W65 1.96, W56 2.40"}, "bader_charges_e": {"W60": -0.02, "W65": 0.89, "F68": -0.73}, "work_function_eV": 4.91, "dipole_e_Å": 0.1, "other_bonds_since_the_reactants": "W56–F68 formed, and W57–F68 parted"}, {"state": "the surface after the step", "is": "a minimum", "bonded_neighbours_Å": {"W60": "10 W at 2.61 to 3.21"}, "bader_charges_e": {"W60": -0.04}, "work_function_eV": 5.09, "dipole_e_Å": 0.0}, {"state": "the leaving gas", "is": "a molecule of WOF", "lengths_Å": {"W65–F68": 1.89}, "bonded_neighbours_Å": {"W65": "O66 1.69, F68 1.89", "F68": "W65 1.89"}, "bader_charges_e": {"W65": 1.6, "F68": -0.69}, "moments_muB": {"molecule": 3.0, "W65": 3.0}, "homo_lumo_gap_eV": {"r²SCAN+rVV10": 2.61}}]}, "structures": {"about": "Positions in Å of the reacting groups and the atoms that hold them, with the vacuum along +z. The minima and saddles are r²SCAN+rVV10's. The slab is periodic in its plane, so two bonded atoms may be printed a cell apart.", "the path's start": "W49 3.69 5.23 12.82; W52 4.58 2.57 12.67; W53 6.42 5.18 12.65; W56 7.27 2.61 12.73; W60 9.99 2.49 12.68; W65 5.38 3.96 14.61; O66 3.90 5.01 14.79; F68 8.75 2.73 14.36", "the saddle": "W49 3.71 5.22 12.83; W52 4.59 2.57 12.67; W53 6.43 5.18 12.63; W56 7.29 2.61 12.74; W60 9.98 2.51 12.65; W65 5.44 3.95 14.61; O66 3.96 5.00 14.80; F68 8.24 2.53 14.53", "the path's end": "W49 3.70 5.24 12.88; W52 4.56 2.56 12.61; W53 6.42 5.18 12.61; W56 7.32 2.59 12.76; W60 10.00 2.54 12.61; W65 5.46 3.88 14.57; O66 3.98 4.98 14.81; F68 6.99 2.80 15.13"}, "run_times": ["search for an adatom's site with the learned potential PET-MAD and D3(BJ), 2 runs (70 atoms): 349 to 797 s each on 16 vCPUs (AMD EPYC, Intel Xeon).", "r²SCAN+rVV10 relaxation, with the learned potential PET-MAD choosing the steps, 11 runs (67 to 70 atoms): 130 to 569 s each on 16 vCPUs (AMD EPYC, AMD EPYC 9755, Intel Xeon).", "r²SCAN+rVV10 single point, with a search for lower electronic states, 14 runs (67 to 70 atoms): 540 to 1,495 s each on 16 vCPUs (AMD EPYC, AMD EPYC 9755, Intel Xeon).", "r²SCAN+rVV10 relaxations of a molecule in the DFT code, from several shapes and spins (3 atoms): 736 s on 8 vCPUs (AMD EPYC).", "starts for a second search with the learned potential PET-MAD and D3(BJ), 2 runs (70 atoms): 287 to 297 s each on 8 vCPUs (AMD EPYC).", "searches for saddles and their ends with a learned potential, and not DFT, 7 runs (70 atoms): 19 to 154 s each on one shared H100.", "single points on a second search's paths with the learned potential PET-MAD and D3(BJ), 2 runs (70 atoms): 47 to 50 s each on 4 vCPUs (AMD EPYC, Intel Xeon).", "search for the step's paths with the learned potential PET-MAD and D3(BJ), 2 runs (70 atoms): 1,169 to 1,695 s each on 16 vCPUs (AMD EPYC, Intel Xeon).", "r²SCAN+rVV10 search for saddles and their ends in the DFT code, with the learned potential PET-MAD choosing the steps (70 atoms): 6,710 s on 16 vCPUs (Intel Xeon).", "relaxations with the learned potential PET-MAD and D3(BJ) (67 atoms): 308 s on 8 vCPUs (AMD EPYC).", "r²SCAN+rVV10 relaxation of a molecule in the DFT code, with the learned potential PET-MAD choosing the steps, 2 runs (3 atoms): 80 to 100 s each on 8 vCPUs (Intel Xeon).", "r²SCAN+rVV10 single point of a molecule in the DFT code, with a search for lower electronic states, 2 runs (3 atoms): 56 to 91 s each on 8 vCPUs (Intel Xeon).", "rev-vdW-DF2 single point of a molecule in the DFT code, with a search for lower electronic states (3 atoms): 40 s on 8 vCPUs (Intel Xeon).", "RPBE single point of a molecule in the DFT code, with a search for lower electronic states (3 atoms): 24 s on 8 vCPUs (Intel Xeon).", "rev-vdW-DF2 single point, with a search for lower electronic states, 2 runs (70 atoms): 486 to 695 s each on 16 vCPUs (AMD EPYC, AMD EPYC 9755).", "RPBE single point, with a search for lower electronic states, 2 runs (70 atoms): 594 to 1,083 s each on 16 vCPUs (AMD EPYC 9755, Intel Xeon).", "rev-vdW-DF2 single points on 3 structures in the DFT code, with a search for lower electronic states (70 atoms): 1,797 s on 16 vCPUs (Intel Xeon).", "RPBE single points on 3 structures in the DFT code, with a search for lower electronic states (70 atoms): 1,900 s on 16 vCPUs (Intel Xeon).", "r²SCAN+rVV10 force constants by finite differences in the DFT code, 4 runs (67 to 70 atoms): 1,233 to 2,098 s each on 16 vCPUs (AMD EPYC, Intel Xeon 6975P-C).", "r²SCAN+rVV10 force constants by finite differences in the DFT code (3 atoms): 168 s on 8 vCPUs (Intel Xeon).", "relaxations with a learned potential, and not DFT (70 atoms): 1 s on one shared H100.", "r²SCAN+rVV10 rough relaxation of a proposed saddle across its mode in the DFT code, with the learned potential PET-MAD choosing the steps (70 atoms): 145 s on 16 vCPUs (Intel Xeon 6975P-C)."]}